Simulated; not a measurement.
{"formula": "Cu3POSe3", "space_group": "Cm", "property": "point defect", "of": {"defect": "F on O's site"}, "method": {"name": "r²SCAN supercell at one k-point, searched from several starting structures in PBEsol, relaxed in VASP, given its energies by single points in our DFT code, corrected for its size, and set against HSE06's band edges", "program": "VASP 6.6.1 for the supercells' structures, with our DFT code for their energies, our DFT code for the band edges and the permittivity, and pydefect 0.10.1 for the correction", "known_error": "Twenty donors' levels were 0.15 eV from measured ones on average, but the seven deeper than 0.1 eV were 0.4 off and the worst 1.4; formation energies were 0.5 eV off for Schottky and Frenkel pairs, nearly all in halides, and a like calculation of neutral oxygen vacancies was 0.8 eV off. All those tests but the oxygen vacancies' had VASP's energies for the supercells, and not our DFT code's. The cells weren't relaxed again in our DFT code, which would usually change the energies only slightly."}, "notes": ["Charges from +1 to −1 were calculated, in a supercell of 48 atoms whose images lie 9.9 Å apart. There, at one mean-value k-point, away from Γ, VASP relaxed ten defect structures with PBEsol, and then, with r²SCAN, the best at each charge that the defect held. A relaxation stops, often at its first step in the second functional, once it is predicted to gain under 4 meV more in the first or 8 meV in the second, and that gain is counted. One that runs out of steps may have up to 50 meV left. The size correction (after Kumagai and Oba) uses a static permittivity of 9.6 to 15.2 by axis.", "The remaining notes are on the crystal's structure and ground state.", "r²SCAN binds monovalent Cu in oxides too weakly against divalent Cu and the metal, by about 0.1 eV for each Cu atom in our test against measurement. So it makes Cu₂O unstable against CuO and Cu, though the real one is stable.", "r²SCAN puts Cu's and Ag's filled d levels too high, so such a compound's gap is typically 0.6 to 1.1 eV too narrow, and can close."], "caution": "Some of these results are doubtful; see the notes after them.", "values": {"host_band_gap_eV": 1.27, "stable_charges": [1, -1], "transition_levels": [{"charges": "+1/-1", "above_valence_band_eV": 0.23, "below_conduction_band_eV": 1.04}], "formation_energy_with_fermi_level_at_valence_band_top_eV": {"+1": 0.56, "-1": 1.01}, "formation_energy_with_fermi_level_in_mid_gap_eV": 0.38, "growth_for_these_energies": {"favours_the_defect": "most", "chemical_potentials_from_elements_at_0_K_eV": {"F": -3.39, "O": -2.9}, "in_equilibrium_with": ["the phases into which the crystal would decompose, in its place", "solid CuP₂ from the Materials Project", "solid CuSe from our own calculations", "solid P₂O₅ from the Materials Project", "solid Cu₃PSe₄ from the Materials Project", "solid P₂O₃F₄ from the Materials Project"]}}, "structure": {"cell": {"a": 8.215, "b": 7.454, "c": 6.353, "beta": 129.07}, "sites": [["Cu", "2a", 0, 0, 0], ["Cu", "4b", 0.1694, 0.282, 0.5932], ["P", "2a", 0.6441, 0, 0.1264], ["O", "2a", 0.5835, 0, 0.31], ["Se", "2a", 0.9981, 0, 0.364], ["Se", "4b", 0.0346, 0.264, 0.8372]], "relaxed_in": "r²SCAN", "starting_structure": "a calculated one from the Open Quantum Materials Database"}, "ground_state": {"method": "r²SCAN", "program": "our DFT code", "energy_above_hull_meV_per_atom": 122, "magnetic_order": "none"}, "notes_on_the_results": {"notes": ["Aligned by the mean electrostatic potential, HSE06's valence-band top lies 0.58 eV below r²SCAN's, and its conduction-band bottom 0.20 eV above r²SCAN's, whose gap is 0.49 eV with the supercell's settings. Unless it is said below, a deep level stays put while those edges move, so its depth changes by that edge's shift.", "The formation energies and levels are from single points in our DFT code with r²SCAN, at the same k-point, on the structures that VASP relaxed: the perfect cell's and the defect's at charges of +1, 0 and −1. The elements' energies are our DFT code's too, as the chemical potentials are. The structures, the spins and the orbitals that decide which states count are VASP's. So are r²SCAN's own gap and band edges above.", "The level (+1/−1) takes more than one electron at once (negative U), and there the charge 0 lies 0.17 eV higher by a hydrogen-like estimate.", "At a charge of +1, it has 1 P at 1.59 Å, where O had 1 P at 1.53 Å, and lies 0.3 Å off the site. At a charge of −1, it has 3 Cu at 2.04 to 2.08 Å, where O had 1 P at 1.53 Å and 2 Cu at 2.19 Å (of which 1 P is now 2.88 Å away), and lies 1.6 Å off the site, and one Cu atom has moved 0.7 Å towards the defect's site.", "These energies put the crystal 122 meV per atom above its competing phases of other formulas, so it is taken as level with them, which narrows the chemical potentials' range or fixes them.", "At a charge of −1 at least one starting structure didn't settle, or rearranged the whole cell, and is left out.", "F₂ and O₂ are taken as no richer than at 1000 K and 1 bar, and all else is at 0 K. With the Fermi level less than 0.26 eV below the conduction-band bottom its energy is below zero, so it would form until it had pushed the Fermi level back. No growth is in equilibrium with so unstable a crystal. Its own atoms' chemical potentials are on average 0.12 eV higher than those that are used, and one element's may be many times that, which would shift the formation energies, but not the levels.", "The level (+1/−1) lies inside r²SCAN's own valence band, and would leave the gap if it moved with that edge to HSE06's. Only the nearest neighbours are listed, so longer bonds may be left out."]}, "run_times": {"this_property": ["Our DFT code, r²SCAN single point, 5 runs: from 7 s (8 atoms, 60 k-points) to 64 s (48 atoms, 1 k-point, spin-polarised) on 4 vCPUs (Intel Xeon), summing to 2.9 min.", "Our DFT code, HSE06 single point with band energies (8 atoms, 5×5×5 k-mesh, bands at 2 k-points): 2.2 min on 16 vCPUs (AMD EPYC).", "Our DFT code, r²SCAN single point with band energies (8 atoms, 128 k-points, bands at 4 k-points): 18 s on 4 vCPUs (Intel Xeon 6975P-C).", "Our DFT code, r²SCAN DFPT Γ-point phonons, permittivity and Born charges with their ground state (8 atoms, 252 k-points, further k-points of its own for the field's response): 2.5 min on 16 vCPUs (AMD EPYC).", "pydefect, finite-size charge corrections, 9 runs: 2 to 3 s each on 4 vCPUs (AMD EPYC), summing to 26 s.", "Its runs, timed or not, include those on the perfect crystal, and any on an element, but not those behind its hull of competing phases."]}}